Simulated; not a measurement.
{"formula": "Ca3Ni2Ga3", "space_group": "Cmcm", "property": "plasma frequency and Fermi velocity", "method": {"name": "r²SCAN", "program": "The DFT code and BoltzTraP2 26.3.1", "known_error": "In our tests on 28 metals, its plasma frequencies missed the measured ones by 13% in the median and were mostly too high, most of all in the magnets Fe and FeSn, at 1.7 and 2.6 times the measured."}, "notes": ["BoltzTraP2 interpolated the bands from 836 irreducible k-points. The sums over the Fermi surface are at 300 K, without spin–orbit coupling. The plasma frequency is Drude's, unscreened. All electrons are taken to have one mean free path λ, which isn't calculated. Correlations that make electrons heavier are left out."], "structure": {"cell": {"a": 4.097, "b": 10.787, "c": 14.95}, "sites": [["Ca", "4c", 0, 0.1397, 0.25], ["Ca", "8f", 0, 0.4383, 0.1066], ["Ni", "8f", 0, 0.2736, 0.608], ["Ga", "4c", 0, 0.8402, 0.25], ["Ga", "8f", 0, 0.1644, 0.0384]], "relaxed_in": "r²SCAN", "starting_structure": "a calculated one from the Alexandria database"}, "values": {"plasma_frequency_eV": 3.35, "rms_fermi_velocity_1e5_m_per_s": 4.38, "resistivity_times_mean_free_path_1e-16_ohm_m2": 20.2, "lowest_plasma_frequency_eV": 1.54, "highest_plasma_frequency_eV": 4.91, "resistivity_times_mean_free_path_along_best_axis_1e-16_ohm_m2": 9.52, "resistivity_times_mean_free_path_along_worst_axis_1e-16_ohm_m2": 77.7}, "ground_state": {"method": "r²SCAN", "program": "dft", "energy_above_hull_meV_per_atom": 41, "magnetic_order": "none"}, "notes_on_the_results": {"notes": ["The plasma frequency is 4.91 eV along a, 2.68 along c and 1.54 along b, with a root mean square of 3.35. On their own k-mesh, these sums have 0.46 states per eV and atom at the Fermi level.", "The resistivity times λ is 9.52 × 10⁻¹⁶ Ω m² along a, 32.4 along c and 77.7 along b, with a harmonic mean of 20.2."]}, "run_times": {"this_property": ["r²SCAN single point with band energies, 7 runs (16 atoms, 180 k-points): from 17 s (bands at 60 k-points) to 59 s (bands at 320 k-points) on 16 vCPUs (AMD EPYC), summing to 5.1 min.", "BoltzTraP2, band interpolation and Boltzmann transport, 4 runs (16 atoms, 11 bands): from 3 s (60 irreducible k-points) to 7 s (836 irreducible k-points) on 4 vCPUs (AMD EPYC), summing to 19 s.", "Together these used 83 vCPU-minutes."]}}